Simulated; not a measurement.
{"formula": "Ba3Pt7Au2", "space_group": "R-3m", "property": "electric field gradients and quadrupole couplings", "method": {"name": "r²SCAN", "program": "dft", "known_error": "These runs use's own PAW data, which differ from the ground state's."}, "notes": ["The gradients are for atoms at rest. Vzz is the tensor's principal value of largest size. A coupling is the size of eQVzz/h, for the isotope's tabulated quadrupole moment Q (Stone, IAEA, INDC(NDS)-0833, 2021). A site's number counts its element's sites in the structure's order.", "Spin–orbit coupling is left out, which can move the gradients at and beside Pt and Au. In our tests it moved some heavy elements' by next to nothing, and Bi's in Bi₂Se₃ by over half."], "values": {"sites": {"Ba1": {"Vzz_1e21_V_per_m2": 12.9, "asymmetry": 0.0, "isotope": "137Ba", "quadrupole_coupling_size_MHz": 73.9, "highest_NQR_line_MHz": 36.9}, "Ba2": {"Vzz_1e21_V_per_m2": -0.12, "asymmetry": 0.0, "isotope": "137Ba", "quadrupole_coupling_size_MHz": 0.666, "highest_NQR_line_MHz": 0.333}, "Pt1": {"Vzz_1e21_V_per_m2": -26.0, "asymmetry": 0.0}, "Pt2": {"Vzz_1e21_V_per_m2": -23.4, "asymmetry": 0.68}, "Au": {"Vzz_1e21_V_per_m2": -28.2, "asymmetry": 0.0, "Vzz_axis": "along c", "isotope": "197Au", "quadrupole_coupling_size_MHz": 373, "highest_NQR_line_MHz": 186}}}, "structure": {"cell": {"a": 5.635, "c": 27.243}, "sites": [["Ba", "3a", 0, 0, 0], ["Ba", "6c", 0, 0, 0.1405], ["Pt", "3b", 0, 0, 0.5], ["Pt", "18h", 0.1667, 0.8333, 0.4166], ["Au", "6c", 0, 0, 0.3324]], "relaxed_in": "r²SCAN", "starting_structure": "a calculated one from the Alexandria database"}, "ground_state": {"method": "r²SCAN", "program": "dft", "energy_above_hull_meV_per_atom": 0, "magnetic_order": "none"}, "notes_on_the_results": {"notes": ["By Löwdin's projections in the DFT code, Au's d orbitals hold 9.67 electrons, and dxy + dx²−y² − (dxz + dyz)/2 − dz² is +0.06, with z along the axis of Vzz. These counts move charge from anions to cations, so they compare only between sites with like neighbours, and to about 0.03 electron. A positive imbalance makes Vzz more positive, but uneven p orbitals, which aren't counted, often outweigh it.", "The gradient at Pt1 and Pt2 is what is left of large parts that cancel.", "The gradient at Au is less sure than the known error says. Those of linear gold(I) were 11 to 38% too small, and those of square-planar gold(III) up to 1.9 mm/s off, most of all where the measured one is near zero.", "At Ba1, Ba2, Pt1 and Pt2, a coarser mesh of k-points may change the gradient by up to a quarter, or by 0.04 × 10²¹ V/m² where it is small.", "We haven't compared a gradient at Pt1 and Pt2 with measurement, so the known error doesn't cover it."]}, "run_times": {"this_property": ["r²SCAN single point with electric field gradients (12 atoms, 864 k-points): 2.1 min on 4 vCPUs (Intel Xeon).", "r²SCAN single point with electric field gradients on a coarser k-mesh as a check (12 atoms, 392 k-points): 35 s on 4 vCPUs (Intel Xeon).", "r²SCAN single point (12 atoms, 392 k-points): 39 s on 4 vCPUs (AMD EPYC).", "Together these used 14 vCPU-minutes."]}}